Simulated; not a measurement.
{"formula": "BaGaIrO6", "space_group": "P312", "property": "band gap and magnetic moments under pressure", "method": {"name": "r²SCAN, from cells of slightly less and more volume with the shape and atoms relaxed, at 0 K", "program": "dft", "known_error": "In our tests of r²SCAN on nine mostly stiff crystals without moments, the gap's dE/d ln V was on average 1.0 eV from the measured one and its dE/dP 7 meV per GPa, though a soft crystal's error per GPa can be many times that, and those tests say nothing of a magnet's slopes."}, "notes": ["The slopes leave out spin–orbit coupling, which can change them.", "The remaining notes are on the crystal's structure and ground state.", "With spin–orbit coupling a gap in r²SCAN is usually too narrow, so it needn't be nearer the real one than the gap without.", "The magnetic orders were compared without spin–orbit coupling, which is strong on Ir, and can change which is lowest.", "r²SCAN can choose the wrong magnetic order, or give one to a crystal that really has none."], "caution": "The crystal's structure or ground state is in some doubt; see the notes after the results.", "values": {"gap_slope_with_pressure_meV_per_GPa": null, "gap_slope_with_log_volume_eV": null, "least_direct_gap_slope_with_log_volume_eV": null, "log_moment_slope_with_log_volume": null, "hydrostatic_bulk_modulus_GPa": null}, "structure": {"cell": {"a": 5.2, "c": 5.69}, "sites": [["Ba", "1a", 0, 0, 0], ["Ga", "1d", "1/3", "2/3", 0.5], ["Ir", "1f", "2/3", "1/3", 0.5], ["O", "6l", 0.3986, 0.0117, 0.6914]], "relaxed_in": "r²SCAN", "starting_structure": "a calculated one from the Alexandria database"}, "ground_state": {"method": "r²SCAN", "program": "dft", "energy_above_hull_meV_per_atom": 83, "band_gap_eV": 0.42, "band_gap_with_spin_orbit_eV": 0.29, "magnetic_order": "antiferromagnetic", "kind_of_order_is_decided_in_this_method": false}, "notes_on_the_results": {"notes": ["Under pressure the structure rearranges, with atoms moving by up to 0.15 Å, so the numbers that follow may be far off, and don't count as results. With 2% less and more volume (steps of 0.02 in ln V), and the shape and atoms relaxed, in the same magnetic order, the pressure changes by +1.38 and −1.58 GPa, which is a bulk modulus of 74.0 GPa. Each 1% of volume changes a by 0.18% and c by 0.64%. The r²SCAN gap changes by +14 meV when squeezed and by +7 meV when stretched. Those make no single slope. The squeezed side alone gives a dE/d ln V of −0.72 eV and the stretched side 0.37, and neither counts as a result. The least direct gap changes by +8 meV when squeezed and by +9 meV when stretched. Those make no single slope. The squeezed side alone gives a dE/d ln V of −0.42 eV and the stretched side 0.47, and neither counts as a result. The integral of the spin density's size, which is 0.22 μB per atom, changes by −0.12% when squeezed and by +0.21% when stretched, so d ln m/d ln V is 0.08.", "The remaining notes are on the crystal's structure and ground state.", "The magnetic order is undecided, since the states that were compared may fill their orbitals differently.", "In its magnetic order, a distortion strains the crystal by up to 2.9% and shifts atoms by up to 0.10 Å, which is averaged out in the structure that is given.", "The ground state's band edges weren't searched for again with spin–orbit coupling, so its gap with that may be too wide.", "Without a U, the gap in r²SCAN of a compound with moments on an open d shell can be several times too narrow."]}, "run_times": {"this_property": ["r²SCAN relaxation in a fixed cell, 9 runs (36 atoms, 75 k-points, spin-polarised): from 89 s (6 steps) to 3.0 min (11 steps) on 16 vCPUs, summing to 20 min.", "r²SCAN single point with band energies, 3 runs (36 atoms, 75 k-points, bands at 54 k-points, spin-polarised): 77 to 84 s each on 16 vCPUs (AMD EPYC), summing to 4.0 min.", "Together these used 6.4 vCPU-hours."]}}